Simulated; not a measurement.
{"formula": "Sr3CaO4", "space_group": "Cmmm", "property": "point defect", "of": {"defect": "Sr on Ca's site"}, "method": {"name": "HSE06 supercell at one k-point, with the atoms held where r²SCAN left them after a search in PBEsol, and corrected for its size", "program": "VASP 6.6.1, with our DFT code for the band gap and the permittivities, and pydefect 0.10.1 for the correction"}, "notes": ["Charges from +2 to −2 were calculated, in a supercell of 48 atoms whose images lie 9.5 Å apart. There, at one mean-value k-point, away from Γ, VASP relaxed 17 defect structures with PBEsol, and then, with r²SCAN, the best at each charge that the defect held. A relaxation stops, often at its first step in the second functional, once it is predicted to gain under 4 meV more in the first or 8 meV in the second, and that gain is counted. One that runs out of steps may have up to 50 meV left. The size correction (after Kumagai and Oba) uses a static permittivity of 17.9 to 18.6 by axis.", "An electron that might trap itself beside it wasn't sought. Only the nearest neighbours are listed, so longer bonds may be left out.", "The remaining notes are on the crystal's structure and ground state.", "The gap in r²SCAN is typically 20 to 30% too narrow, by our tests."], "caution": "Some of these results are doubtful; see the notes after them.", "structure": {"cell": {"a": 7.181, "b": 10.146, "c": 3.587}, "sites": [["Sr", "2a", 0, 0, 0], ["Sr", "4f", 0.25, 0.25, 0.5], ["Ca", "2b", 0.5, 0, 0], ["O", "4h", 0.2589, 0, 0.5], ["O", "4i", 0, 0.2551, 0]], "relaxed_in": "r²SCAN", "starting_structure": "a calculated one from the Alexandria database"}, "values": {"host_band_gap_eV": 4.81, "stable_charges": [0], "further_charges_may_be_stable": true, "transition_levels": []}, "ground_state": {"method": "r²SCAN", "program": "our DFT code", "energy_above_hull_meV_per_atom": 27, "magnetic_order": "none"}, "notes_on_the_results": {"notes": ["VASP then ran HSE06 on two of the defect's structures and on the perfect cell, with the atoms held. Those are the states that were stable in r²SCAN or might become so, and the hybrid hasn't tested any other charge. The valence-band top is the perfect cell's highest level, moved by r²SCAN's step from its k-point to the true top, and the gap of 4.8 eV is HSE06's by our DFT code.", "The study in r²SCAN has these doubts. A hole traps itself beside it by 0.30 eV, and in the perfect crystal by 0.36 eV, so the defect hardly binds it, and the energy and levels at a charge of +1 aren't counted. The hybrid ran only on its structures, so a level beside a charge of +1 isn't settled here either.", "The defect is neutral at every Fermi level, with no level found in the gap. No positive state was found to be stable in the gap (though the crossing (+1/0) lies only 0.17 eV inside the valence band). No negative state was found to be stable in the gap.", "Counting from the valence-band top, the study from r²SCAN's energies, in the same gap, has (+1/0) at 0.30 eV. That study's energy at a charge of +1 isn't plain r²SCAN's, whose self-interaction tends to spread a carrier. The trapped hole's energy is taken from its orbital, as calculated in the same structure without that carrier. Not all of that study's levels are settled.", "At a charge of 0, it has 6 O at 2.56 Å, where Ca had 6 O at 2.49 Å.", "HSE06 often makes so wide a gap too narrow, by a few tenths of an eV or, in the widest, by over 2 eV, so levels may lie further from one edge or both than is given, and one just inside the true gap may be missed."], "on_the_method": {"known_error": "This sort of defect wasn't checked systematically, but donors' levels deeper than 0.1 eV were 0.3 eV from measured ones on average, and anion vacancies' 0.5 eV."}}, "run_times": {"this_property": ["Our DFT code, r²SCAN single point (8 atoms, 80 k-points): 5 s on 4 vCPUs (AMD EPYC).", "Our DFT code, HSE06 single point with band energies, 2 runs (8 atoms, 54 k-points, bands at 1 k-point): 17 to 18 s each on 16 vCPUs (AMD EPYC).", "Our DFT code, r²SCAN single point with band energies (8 atoms, 128 k-points, bands at 4 k-points): 6 s on 4 vCPUs (AMD EPYC).", "Our DFT code, r²SCAN DFPT Γ-point phonons, permittivity and Born charges with their ground state (8 atoms, 80 k-points, further k-points of its own for the field's response): 9 s on 16 vCPUs (AMD EPYC).", "pydefect, finite-size charge corrections, 18 runs: 2 to 3 s each on 4 vCPUs, summing to 38 s.", "Its runs, timed or not, include those on the perfect crystal, and the semilocal search for the defect's structures."]}}